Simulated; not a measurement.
{"series": "Cl on As's site in BAs, at each charge, as a scatterer of heat", "what_changes": "the charge", "about": "These values are gathered from the members' own records, and the series may have further members that aren't given here. A pair of members is compared in the methods that have both. The methods disagree on it if two put it in opposite orders, each by more than any stated margin, and it's otherwise too close to tell if one is within that margin. Signs are counted likewise. A percentage is null where the mean size is within the margin. Agreement between methods doesn't show that they're right.", "quantities": [{"quantity": "the thermal resistivity that 1e20 defects per cm³ add at 300 K, in m K/kW", "methods_and_checks": ["Each value is from VASP's force constants in that method, our T-matrix for one defect, and phono3py's Boltzmann equation, with our own sum over the three lowest branches. HSE06 and PBEsol take part of their force constants from r²SCAN, so the three aren't independent. Scattering by free carriers is left out, and for dopants that give them the measured added resistivity is typically four times r²SCAN's. For other impurities r²SCAN's is typically off by a factor of 1.6, either way. Both missed our pass mark of 1.5. Defects nearly always lower the conductivity, so the tally of signs says little here."], "members": [{"member": "a charge of +2", "note": "It's rough in r²SCAN, for a reason that its own record gives.", "r²SCAN": 11.4}, {"member": "a charge of 0", "r²SCAN": 7.29, "HSE06": 7.08, "PBEsol": 7.19}]}, {"quantity": "the fall in the conductivity, as a mean over directions, at 300 K with 1e20 defects per cm³, in per cent", "methods_and_checks": ["Each value is from VASP's force constants in that method, our T-matrix for one defect, and phono3py's Boltzmann equation, with our own sum over the three lowest branches. HSE06 and PBEsol take part of their force constants from r²SCAN, so the three aren't independent. Scattering by free carriers is left out, and for dopants that give them the measured added resistivity is typically four times r²SCAN's. For other impurities r²SCAN's is typically off by a factor of 1.6, either way. Both missed our pass mark of 1.5. Defects nearly always lower the conductivity, so the tally of signs says little here."], "members": [{"member": "a charge of +2", "note": "It's rough in r²SCAN, for a reason that its own record gives.", "r²SCAN": 94.3}, {"member": "a charge of 0", "r²SCAN": 91.3, "HSE06": 92.0, "PBEsol": 90.0}]}, {"quantity": "the guest's mean stiffness against being moved alone, as a change in per cent from that of the atom that it replaces", "methods_and_checks": ["Each value is from VASP's force constants in that method, our T-matrix for one defect, and phono3py's Boltzmann equation, with our own sum over the three lowest branches. HSE06 and PBEsol take part of their force constants from r²SCAN, so the three aren't independent. Scattering by free carriers is left out, and for dopants that give them the measured added resistivity is typically four times r²SCAN's. For other impurities r²SCAN's is typically off by a factor of 1.6, either way. Both missed our pass mark of 1.5."], "members": [{"member": "a charge of +2", "note": "It's rough in r²SCAN, for a reason that its own record gives.", "r²SCAN": -81.0}, {"member": "a charge of 0", "r²SCAN": -63.0, "HSE06": -61.0, "PBEsol": -67.0}]}]}